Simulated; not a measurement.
{"formula": "Sr2P2S6", "space_group": "P2_1/c", "property": "dielectric response", "method": {"name": "r²SCAN perturbation theory, at 0 K", "program": "dft", "known_error": "In our tests against measurements, in r²SCAN, electronic permittivities of main-group and closed-shell compounds were typically 4% too high (65 crystals), and static ones under 20 were 4% off (85, mostly measured at room temperature)."}, "notes": ["The indices and the reflectance, at normal incidence, hold well below the gap and above the vibrations, and the polarisability is by Clausius and Mossotti's relation. A single permittivity is a mean over directions, and the single index and the reflectance follow from the mean electronic permittivity. The principal indices are listed lowest first, and the birefringence is their spread.", "Tensors have x along a and y in the plane of a and b, and a Born tensor is that of the atom at its site's listed position, with a row for each direction of the field. An element's sites are numbered in the structure's order.", "The listed frequencies are harmonic, at Γ and transverse, with each degenerate set given once. Stability away from Γ wasn't calculated.", "The remaining notes are on the crystal's structure and ground state.", "The gap in r²SCAN is typically 20 to 30% too narrow, by our tests."], "caution": "Some of these results are doubtful; see the notes after them.", "values": {"static_permittivity": 8.4, "electronic_permittivity": 4.54, "ionic_permittivity": 3.86, "refractive_index": 2.13, "principal_refractive_indices": [2.115, 2.124, 2.152], "birefringence": 0.037, "reflectance_below_the_gap": 0.13, "electronic_polarisability_Å3_per_formula_unit": 31.3, "static_permittivity_tensor": [[8.9, 0, -0.08], [0, 7.86, 0], [-0.08, 0, 8.43]], "electronic_permittivity_tensor": [[4.57, 0, -0.06], [0, 4.47, 0], [-0.06, 0, 4.58]], "born_charges_e": [{"site": "Sr", "mean": 2.51, "tensor": [[2.56, 0.02, -0.11], [0.16, 2.44, -0.23], [0.06, -0.47, 2.52]]}, {"site": "P", "mean": 2.05, "tensor": [[2.23, -0.32, -0.22], [-0.4, 1.88, -0.49], [-0.24, -0.35, 2.05]]}, {"site": "S1", "mean": -1.55, "tensor": [[-1.5, 0.52, 0.27], [0.51, -1.96, -0.12], [0.24, -0.13, -1.2]]}, {"site": "S2", "mean": -1.5, "tensor": [[-1.92, -0.09, 0.29], [-0.17, -1.1, 0.09], [0.21, -0.05, -1.5]]}, {"site": "S3", "mean": -1.5, "tensor": [[-1.37, -0.06, -0.24], [-0.14, -1.26, 0.3], [-0.28, 0.46, -1.87]]}], "infrared_active_frequencies_cm-1": [77, 80, 85, 110, 113, 114, 116, 118, 130, 135, 143, 169, 172, 177, 183, 230, 236, 253, 254, 288, 293, 444, 446, 576, 583, 608, 608], "permittivity_that_each_adds": [0.0, 0.41, 0.01, 0.22, 0.51, 0.33, 0.08, 0.81, 0.11, 0.13, 0.41, 0.05, 0.06, 0.01, 0.03, 0.0, 0.08, 0.05, 0.01, 0.07, 0.11, 0.04, 0.03, 0.14, 0.03, 0.08, 0.04], "other_optical_frequencies_cm-1": [70, 71, 81, 89, 94, 105, 107, 123, 135, 140, 143, 149, 193, 196, 202, 207, 214, 216, 262, 262, 274, 278, 382, 384, 556, 556, 573, 581, 594, 612], "highest_polar_longitudinal_frequency_cm-1": 626}, "structure": {"cell": {"a": 6.717, "b": 7.632, "c": 11.436, "beta": 124.27}, "sites": [["Sr", "4e", 0.2092, 0.1132, 0.2493], ["P", "4e", 0.1285, 0.6071, 0.0655], ["S", "4e", 0.0894, 0.2025, 0.9415], ["S", "4e", 0.2794, 0.688, 0.9633], ["S", "4e", 0.3602, 0.5037, 0.2589]], "relaxed_in": "r²SCAN", "starting_structure": "a calculated one from the Materials Project"}, "ground_state": {"method": "r²SCAN", "program": "dft", "energy_above_hull_meV_per_atom": 0, "magnetic_order": "none"}, "notes_on_the_results": {"notes": ["The k-mesh may be coarse for the vibrations. It wasn't refined further, since a small error in their forces would change the static permittivity by under 4%.", "Of the 3.86 that the ions add to the mean permittivity, 0.81 comes from the vibration at 118 cm⁻¹ (kinetic energy 54% Sr, 31% S and 14% P), 0.51 from that at 113 cm⁻¹ (63% Sr and 31% S) and 0.41 from that at 143 cm⁻¹ (69% S and 25% Sr). The lowest vibration that adds 0.1 or more is at 80 cm⁻¹ (41% Sr, 41% S and 18% P), and adds 0.41. The polar vibrations' mean frequency, weighted by what each adds and taken over inverse squares, is 123 cm⁻¹.", "The lowest optical vibration's kinetic energy is 64% Sr and 32% S, and the highest one's 66% P and 34% S.", "The structure's symmetry forbids piezoelectricity."]}, "run_times": {"this_property": ["r²SCAN DFPT Γ-point phonons, permittivity and Born charges with their ground state (20 atoms, 24 k-points, further k-points of its own for the field's response): 48 s on 16 vCPUs (AMD EPYC)."]}}